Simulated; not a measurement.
{"formula": "Na3Mg2WO6", "space_group": "C2/m", "property": "magnetic ground state among collinear orders", "method": {"name": "r²SCAN+U (U = 3 eV on W)", "program": "dft", "known_error": "On oxides and halides with a U in our tests, it told rightly whether a magnet has a net moment or is an antiferromagnet in 158 of 184, missed measured ordered moments by 0.3 μB on average, and gave an order to 10 of 11 that really have none. Its competing phases and elements may have used any of our builds. Put on one zero, their energies agreed within 0.13 meV per atom in nine of ten, but about one magnetic run in fifty ended in another state."}, "notes": ["The moments are spins alone, and a site's is that within a sphere whose radius is about 0.4 of its atom's shortest bond. That holds only a third to three quarters of a 4d or 5d ion's spin.", "A label such as O2 counts that element's sites, in the structure's order.", "The values with spin–orbit coupling rest on a further run, with no atom moved and the spins started along c. All the others leave it out.", "The gap in r²SCAN+U may be too narrow, but a U on Mo or W can also open a gap in a crystal that is really a metal.", "The magnetic orders were compared without spin–orbit coupling, which is strong on W, and can change which is lowest.", "A U can give moments to a compound with one d electron that really has none, as it does the metal SrVO₃, and VO₂, whose ions really pair."], "caution": "Some of these results are doubtful; see the notes after them.", "values": {"magnetic_order": "antiferromagnetic", "kind_of_order_is_decided_in_this_method": true, "net_moment_μB_per_formula_unit": 0.0, "site_moments_μB": {"W": [0.44, -0.44], "O2": [0.03, -0.03]}, "with_spin_orbit": {"sizes_of_spin_moments_μB": {"W": 0.42}}, "without_it_on_the_same_k_points": {"sizes_of_spin_moments_μB": {"W": 0.44}}, "list_of_orders": [{"order": "the ground state's order (spins opposed in none of the W–W pairs at 5.27 Å, none at 5.34 Å and all at 5.61 Å)", "energy_meV_per_magnetic_atom": -0.8}, {"order": "parallel spins", "energy_meV_per_magnetic_atom": 0}, {"order": "spins opposed in all of the W–W pairs at 5.27 Å, half at 5.34 Å and none at 5.61 Å", "energy_meV_per_magnetic_atom": 0.4}, {"order": "spins opposed in half of the W–W pairs at 5.27 Å, 3/4 at 5.34 Å and half at 5.61 Å", "energy_meV_per_magnetic_atom": 1.0}]}, "structure": {"cell": {"a": 5.268, "b": 9.297, "c": 5.607, "beta": 108.17}, "sites": [["Na", "2a", 0, 0, 0], ["Na", "4g", 0, 0.3262, 0], ["Mg", "4h", 0, 0.1707, 0.5], ["W", "2d", 0, 0.5, 0.5], ["O", "4i", 0.2565, 0, 0.6974], ["O", "8j", 0.2289, 0.3394, 0.7046]], "relaxed_in": "r²SCAN+U (U = 3 eV on W)", "starting_structure": "a calculated one from the Alexandria database"}, "ground_state": {"method": "r²SCAN+U", "program": "dft", "energy_above_hull_meV_per_atom": 35}, "notes_on_the_results": {"notes": ["By their coarse meshes of k-points, the list's energies can be several meV off.", "The lowest calculated mixture of competing phases rests on the fitted energy of W, with which that metal's compounds are usually off by 0.1 eV for each of its atoms, and seldom by over 0.3. Alloys and other metal-rich compounds of W are left out in r²SCAN+U, and one of them might lower the mixture.", "Spins are parallel out to 5.34 Å, and opposed in all of the W–W pairs at 5.61 Å and in all at 6.39 Å. The spins form alternating (001) layers, 5.3 Å apart.", "This is the lowest state found from eight collinear starts. The list's distances and energies, per W, are from rougher runs with fewer k-points, on the structure relaxed from parallel spins. With the full k-points, and relaxed only where that promised a gain, this state lies 0.8 meV per W below parallel spins. Relaxing this order promised next to no gain, so its structure is the one to which the parallel start relaxed. The list leaves out further states, from +1.1 up.", "The electrons with a U may settle in several states, and this is the lowest that a search found in this cell."]}}